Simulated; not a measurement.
{"formula": "CeHg2F8", "space_group": "I-42m", "property": "refractive index and optical absorption", "method": {"name": "r²SCAN by independent particles, moved to HSE06's gap, without excitons, local fields, phonons or spin–orbit coupling", "program": "dft", "known_error": "In our tests on 54 crystals with direct gaps over 1.2 eV, it missed the refractive index measured below the gap by 3% on average, while Abbe numbers were about a quarter too high, and absorption near the edge was often only half the measured."}, "notes": ["If p, d or f levels of Hg form a band edge, spin–orbit coupling mixes them, which can brighten a weak or forbidden transition, though not one that parity forbids. r²SCAN misplaces the f levels of Ce, so the transitions from or to them are unreliable.", "The onsets share the error of HSE06's gap. In our three tests on gaps that end in an empty f level, HSE06 without spin–orbit coupling lay 0 to 1.1 eV above the measured optical gap.", "Coordinates of k are in the reciprocal axes of the conventional cell.", "The remaining notes are on the crystal's structure and ground state.", "The gap of a halide in r²SCAN is typically 25 to 35% too narrow, by our tests.", "With spin–orbit coupling a gap in r²SCAN is usually too narrow, so it needn't be nearer the real one than the gap without."], "caution": "Some of these results are doubtful; see the notes after them.", "structure": {"cell": {"a": 5.389, "c": 11.653}, "sites": [["Ce", "2a", 0, 0, 0], ["Hg", "4e", 0, 0, 0.3244], ["F", "8i", 0.1808, 0.1808, 0.1672], ["F", "8i", 0.2285, 0.2285, 0.4429]], "relaxed_in": "r²SCAN", "starting_structure": "a calculated one, made by putting other elements into a structure from the Materials Project or the Crystallography Open Database and relaxing it with the learned potential PET-OMat"}, "values": {"refractive_index_at_long_wavelengths": 1.73, "electronic_permittivity": 3.0, "refractive_index_at_589_nm": 1.78, "birefringence_at_long_wavelengths": 0.002, "birefringence_at_589_nm": 0.002, "abbe_number": 19, "onset_of_direct_absorption_at_1_per_μm_eV": 3.73, "onset_above_band_gap_eV": 0.05, "onset_of_direct_absorption_at_10_per_μm_eV": 3.92, "direct_absorption_at_589_nm_per_μm": 0, "efficiency_of_an_ideal_solar_cell_0.5_μm_thick_by_direct_absorption_percent": 0.5}, "ground_state": {"method": "r²SCAN", "program": "dft", "energy_above_hull_meV_per_atom": 29, "magnetic_order": "none"}, "notes_on_the_results": {"notes": ["Every transition is moved up by 1.61 eV, which makes the least direct gap 3.71 eV, as in HSE06. The band gap in HSE06 is 3.67 eV, and without phonons nothing is absorbed between the two.", "The transition across r²SCAN's least direct gap, at a point near k = (0.33, 0, 1), is weak: its Kane energy 2|p|²/m is 0.02 eV, as a mean over polarisations (0.03 across c and 0.00 along c). That is summed over the 2 transitions within about 0.03 eV of the lowest. No transition at that point up to 3.0 eV higher has a mean Kane energy of 1 eV.", "The polarisations' onsets lie close together: their spread, from where one reaches 1 per μm to where all do, is 0.07 eV.", "Up to 11 eV, the mean ε₂, smoothed by 0.1 eV, has 6 peaks, of which the lowest in energy and the most prominent are 2.4 at 4.1 eV, 1.6 at 4.8 eV, 1.8 at 6.9 eV and 1.4 at 10.8 eV.", "Spin–orbit coupling, which is left out, narrows the least direct gap by 0.27 eV, and may move the onsets by as much."]}, "run_times": {"this_property": ["HSE06 single point with band energies (11 atoms, 75 k-points, bands at 6 k-points): 62 s on 16 vCPUs (Intel Xeon).", "r²SCAN single point with independent-particle optics (11 atoms, 147 k-points, 102 bands, k·p interpolation between the k-points): 51 s on 4 vCPUs (Intel Xeon).", "r²SCAN single point with independent-particle optics (11 atoms, 147 k-points, 1 k-point for the optics, 29 empty bands): 24 s on 4 vCPUs (Intel Xeon).", "Together these used 22 vCPU-minutes."]}}